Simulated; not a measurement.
{"formula": "Nb3W(PO4)6", "space_group": "R3", "property": "magnetic ground state among collinear orders", "method": {"name": "r²SCAN+U (U = 3 eV on W)", "program": "dft", "known_error": "On oxides and halides with a U in our tests, it told rightly whether a magnet has a net moment or is an antiferromagnet in 158 of 184, missed measured ordered moments by 0.3 μB on average, and gave an order to 10 of 11 that really have none. Its competing phases and elements may have used one too. Put on one zero, their energies agreed within 0.13 meV per atom in nine of ten, but about one magnetic run in fifty ended in another state."}, "notes": ["The moments are spins alone, and a site's is that within a sphere whose radius is about 0.4 of its atom's shortest bond. That holds only a third to three quarters of a 4d or 5d ion's spin.", "The values with spin–orbit coupling rest on a further run, with no atom moved and the spins started along c. All the others leave it out.", "The gap in r²SCAN+U may be too narrow, but a U on Mo or W can also open a gap in a crystal that is really a metal.", "The magnetic orders were compared without spin–orbit coupling, which is strong on W, and can change which is lowest."], "caution": "Some of these results are doubtful; see the notes after them.", "structure": {"cell": {"a": 8.7, "c": 22.316}, "sites": [["Nb", "3a", 0, 0, 0], ["Nb", "3a", 0, 0, 0.2163], ["Nb", "3a", 0, 0, 0.4987], ["W", "3a", 0, 0, 0.7154], ["P", "9b", 0.0042, 0.7209, 0.1075], ["P", "9b", 0.0515, 0.3829, 0.2754], ["O", "9b", -0.0011, 0.1879, 0.2634], ["O", "9b", 0.0205, 0.1943, 0.5519], ["O", "9b", 0.0485, 0.8456, 0.053], ["O", "9b", 0.056, 0.836, 0.7689], ["O", "9b", 0.1706, 0.446, 0.3289], ["O", "9b", 0.1504, 0.6621, 0.8307], ["O", "9b", 0.175, 0.4578, 0.6187], ["O", "9b", 0.1615, 0.6866, 0.1153]], "relaxed_in": "r²SCAN+U (U = 3 eV on W)", "starting_structure": "a calculated one from the Materials Project"}, "values": {"magnetic_order": "ferromagnetic", "kind_of_order_is_decided_in_this_method": false, "net_moment_μB_per_formula_unit": 3.0, "magnetisation_T": 0.072, "site_moments_μB": {"W": 1.48}, "with_spin_orbit": {"sizes_of_spin_moments_μB": {"W": 1.46}, "net_spin_moment_μB_per_formula_unit": 2.96}, "without_it_on_the_same_k_points": {"sizes_of_spin_moments_μB": {"W": 1.48}, "net_spin_moment_μB_per_formula_unit": 3.0}, "list_of_orders": [{"order": "parallel spins", "energy_meV_per_magnetic_atom": 0}, {"order": "spins opposed in none of the W–W pairs at 8.70 Å and all at 8.98 Å", "energy_meV_per_magnetic_atom": 0.3}, {"order": "spins opposed in 2/3 of the W–W pairs at 8.70 Å and 1/3 at 8.98 Å", "energy_meV_per_magnetic_atom": 0.6}, {"order": "spins opposed in 2/3 of the W–W pairs at 8.70 Å and 2/3 at 8.98 Å", "energy_meV_per_magnetic_atom": 0.7}]}, "ground_state": {"method": "r²SCAN+U", "program": "dft", "energy_above_hull_meV_per_atom": 0}, "notes_on_the_results": {"notes": ["By their coarse meshes of k-points, the list's energies can be several meV off.", "The magnetic order is undecided, since the lowest states are too close to rank with confidence. One of them has opposed spins and no net moment, and the values are for another. The spins lie 8.7 Å or more apart and hardly couple, so they would be paramagnetic at all but the lowest temperatures.", "This is the lowest state found from five collinear starts. The list's distances and energies, per W, are from rougher runs with fewer k-points, on the structure relaxed from parallel spins. With the full k-points, and relaxed only where that promised a gain, the best other state lies 0.3 meV per W higher. The list leaves out the state without moments, which lies at +2322."]}}